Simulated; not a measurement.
{"formula": "KBa4B3N6", "space_group": "Im-3m", "property": "orbital make-up of the electronic states", "method": {"name": "r²SCAN, with Löwdin's projections of the states", "program": "our DFT code", "known_error": "In our tests on 61 crystals, our DFT code and VASP agreed within 0.05 eV on a centre and 1 point on a share nine times in ten, but another choice of orbitals often changes a share by 10 to 60% of itself, and typically moves a centre by 0.1 eV, or by 0.3 for an early metal's d and 0.7 for a metal's p."}, "notes": ["Our DFT code projects the states on free atoms' orbitals, made orthogonal by Löwdin's method, and our own script averages over energy, so counts and shares are approximate.", "A shell's centre is the mean energy of the middle 80% of its filled states, over all its element's atoms, and its marks are the means around their 10% and 90% points. Its count includes its share of the bonds, so a formally empty shell has one too.", "What a shell has below the lowest energy that is counted, as in the 2s bands of N, O and F, is left out, so its count can be short.", "Energies are from the valence-band top, and states are counted down to −12 eV, or −17 for K 3p and Ba 5p. A shell may have gaps between its marks, so its centre is a mean and needn't be a level. Weight in a distant band can pull a mark far out, and the centre too.", "The shares of the highest filled and the lowest empty state are means over any states that are degenerate with them. Those within 0.3 eV can differ, since a flatter band nearby can outweigh that state.", "The rest of the states lies in shells that aren't named, such as most elements' outer s, or in no orbital, as between the atoms. At the lowest empty state it is so large that the named shells are a poor description. Most metals' empty p shells aren't projected on, so their neighbours' counts and shares take in part of that weight.", "The empty d shell of Ba is projected on for the shares, and not for the counts.", "The d shell of Ba is wide enough to take in part of the neighbours' states, so its weight in the filled states can be too high.", "These states are calculated without spin–orbit coupling, which would split Ba 5p.", "The remaining notes are on the crystal's structure and ground state.", "The gap in r²SCAN is typically 20 to 30% too narrow, by our tests."], "values": {"filled_shells": {"K 3p": {"electrons_per_atom": 6.0, "centre_eV": -12.8, "lower_mark_eV": -13.4, "upper_mark_eV": -12.1}, "Ba 5p": {"electrons_per_atom": 6.0, "centre_eV": -12.11, "lower_mark_eV": -12.9, "upper_mark_eV": -11.8}, "B 2p": {"electrons_per_atom": 1.6, "centre_eV": -2.83, "lower_mark_eV": -3.7, "upper_mark_eV": -2.4}, "N 2p": {"electrons_per_atom": 4.4, "centre_eV": -2.02, "lower_mark_eV": -3.7, "upper_mark_eV": -0.3}}, "shares_within_0.3_eV_of_the_valence_band_top_percent": {"N 2p": 89, "Ba 5d": 5, "the rest": 6}, "shares_within_0.3_eV_of_the_conduction_band_bottom_percent": {"Ba 5d": 74, "N 2p": 6, "the rest": 19}, "shares_of_the_highest_filled_state_percent": {"N 2p": 95, "the rest": 5}, "shares_of_the_lowest_empty_state_percent": {"Ba 5d": 27, "N 2p": 6, "the rest": 67}}, "structure": {"cell": {"a": 8.049}, "sites": [["K", "2a", 0, 0, 0], ["Ba", "8c", 0.25, 0.25, 0.25], ["B", "6b", 0, 0.5, 0.5], ["N", "12e", 0.333, 0, 0]], "relaxed_in": "r²SCAN", "starting_structure": "a calculated one, made by putting other elements into a structure from the Materials Project or the Crystallography Open Database and relaxing it with the learned potential PET-OMat"}, "ground_state": {"method": "r²SCAN", "program": "our DFT code", "energy_above_hull_meV_per_atom": 0, "magnetic_order": "none"}, "notes_on_the_results": {"notes": ["The highest energy at which K 3p holds most of the states is −12.73 eV, and the next band begins 0.05 eV above that. The highest energy at which Ba 5p holds most of the states is −11.73 eV, and the next band begins 7.25 eV above that."]}, "run_times": {"this_property": ["Our DFT code, r²SCAN single point with density of states, 2 runs (14 atoms, 5×5×5 k-mesh, 10×10×10 k-mesh for the density of states): 12 to 13 s each on 16 vCPUs (Intel Xeon).", "Of these, the runs added for the analysis of the shells (methods run: r²SCAN) used 3.5 vCPU-minutes.", "Of these, the runs added for the analysis of the band edges (methods run: r²SCAN) used 3.2 vCPU-minutes.", "A calculation may also rest on runs that weren't added for it."]}}